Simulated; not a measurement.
{"material": "NbRuB", "space_group": "Pmma (51)", "method": "Plane-wave PAW DFT in our DFT code, on a perfect, fully ordered crystal, which may really be disordered, or stable only at another pressure or temperature. The main method, r²SCAN, relaxed it at 0 K within its space group, and searched its primitive cell for a lower electronic or magnetic state. Its Fermi surface is in r²SCAN, PBEsol, LAK (the meta-GGA of Lebeda, Aschebrock and Kümmel), HSE06 and r²SCAN with spin–orbit coupling, all from that structure and any moments, with no further search. Spin–orbit coupling is left out unless it's named. The interpolated bands were cut into sheets at a row of energies, for a thermal mean at 295 K, and Chambers's formula was summed over the electrons' semiclassical orbits on them, without magnetic breakdown. Except in any section on phonons, the scattering isn't calculated. Every state is assumed to have either the same mean free path λ or the same relaxation time, whose size then cancels from the weak-field Hall coefficient. In r²SCAN with spin–orbit coupling the sheets are the program's coarser ones, since the run with the usual ones failed. The Hall tensors for assumed scattering in r²SCAN with spin–orbit coupling, at 295 K, and any bands' parts of them, come instead from further runs, in which our own code summed the weak-field limit of Chambers's formula over the sheets' triangles, with no orbits. Those sheets were cut at the usual accuracy, though in r²SCAN with spin–orbit coupling without the program's optional refinement.", "definitions": "The Hall tensor R is that of E = (R B) × J, and is negative for electrons. Its mean is a third of its trace. The Hall density is 1/|eR|, from that mean, and counts the carriers only for a single round pocket. ρλ is the resistivity times an equal path, and its mean is that of the mean conductivity. The Hall mobility is the size of the mean R over the mean resistivity, so in an anisotropic metal it mixes directions. It's left out where the anisotropy is extreme, or puts it above the mobility for every choice of axes. The ballistic conductance is per area of the named plane. x lies along a, y in the plane of a and b, and z at right angles to both.", "tests": "Our tests, as shares of a Hall tensor's largest component (or of 0.5e-10 m³/C, if that is more), for assumed scattering: in the main method, finer meshes and sheets moved about 4,000 metals' tensors at 0 K by a median 0.3%, about one in 100 by over 10%, and the worst by 56%. Our own sum over the triangles stands in for the orbits where the usual sheets failed, where ρλ differs over tenfold between directions, or where the tensors at 0 and 295 K lie very far apart. In PBEsol, VASP with BoltzTraP2 repeated 131 cells of up to 8 atoms within a median 2.5% for equal paths and 5% for equal times, though a tenth were over about 20% off, and the worst 73%. The finer settings moved the mean transverse magnetoresistance at 100 T nm by a median 0.3% of itself and up to 20%, where it's over 0.001%. HSE06's k-mesh is twice as coarse as the others', and neither it nor the phonons' meshes were tested.", "lab_check": "Our Hall coefficients missed their lab check, which was fixed beforehand for equal paths. In 15 nonmagnetic compounds at room temperature, two of them silicides and none an aluminide, the main method's differed from the measured ones by a median 59%, with one sign wrong, and 5 of 14 elements' signs were wrong too. For equal times the compounds' differed by 57%, with no sign wrong. With the phonons' own scattering they differed by 39%, with no sign wrong, in the 14 that gave a value. Most of the measurements are of films or were read off figures, and three doubtful ones were left out. Other studies of three of our worst misses, which we looked for only afterwards, differ from those used by up to tenfold and lie nearer to ours, so these figures may overstate our errors up to twofold.", "doubts": ["Some of these results are doubtful; see the notes after them."], "with_the_phonons'_scattering": "Its phonons weren't calculated, so its stability is unchecked too.", "Hall_coefficient_at_295_K_for_assumed_scattering_1e-10_m3_C": {"r²SCAN": {"equal_mean_free_paths": {"field along a": -0.344, "field along b": -10.7, "field along c": -3.17, "mean": -4.74}, "equal_relaxation_times": {"field along a": 1.36, "field along b": -9.85, "field along c": -2.32, "mean": -3.6}}, "PBEsol": {"equal_mean_free_paths": {"field along a": -0.226, "field along b": -10.1, "field along c": -2.92, "mean": -4.4}, "equal_relaxation_times": {"field along a": 1.53, "field along b": -9.36, "field along c": -1.98, "mean": -3.27}}, "LAK": {"equal_mean_free_paths": {"field along a": -0.457, "field along b": -10.9, "field along c": -3.68, "mean": -5.0}, "equal_relaxation_times": {"field along a": 1.08, "field along b": -10.1, "field along c": -2.78, "mean": -3.93}}, "HSE06": {"equal_mean_free_paths": {"field along a": -1.22, "field along b": -11.8, "field along c": -5.42, "mean": -6.14}, "equal_relaxation_times": {"field along a": 0.253, "field along b": -11.9, "field along c": -3.84, "mean": -5.16}}, "r²SCAN with spin–orbit coupling": {"equal_mean_free_paths": {"field along a": -0.384, "field along b": -10.7, "field along c": -3.39, "mean": -4.83}, "equal_relaxation_times": {"field along a": 1.12, "field along b": -10.5, "field along c": -2.76, "mean": -4.06}}}, "its_mean_for_equal_paths": {"sign": "All 5 methods with a value have it negative, though they share that assumption.", "range_across_methods_1e-10_m3_C": 1.74, "as_percent_of_their_mean_size": 35.0}, "from_that_mean": {"r²SCAN": {"sign": "as of electrons", "Hall_density_1e22_per_cm3": 1.32, "Hall_density_per_atom": 0.16, "Hall_mobility_for_each_nm_of_path_cm2_V_s": 3.13}, "PBEsol": {"sign": "as of electrons", "Hall_density_1e22_per_cm3": 1.42, "Hall_density_per_atom": 0.172, "Hall_mobility_for_each_nm_of_path_cm2_V_s": 2.93}, "LAK": {"sign": "as of electrons", "Hall_density_1e22_per_cm3": 1.25, "Hall_density_per_atom": 0.152, "Hall_mobility_for_each_nm_of_path_cm2_V_s": 3.3}, "HSE06": {"sign": "as of electrons", "Hall_density_1e22_per_cm3": 1.02, "Hall_density_per_atom": 0.124, "Hall_mobility_for_each_nm_of_path_cm2_V_s": 3.86}, "r²SCAN with spin–orbit coupling": {"sign": "as of electrons", "Hall_density_1e22_per_cm3": 1.29, "Hall_density_per_atom": 0.157, "Hall_mobility_for_each_nm_of_path_cm2_V_s": 3.15}}, "by_band_in_r²SCAN_for_equal_paths": {"about": "The bands near the Fermi level, upwards in energy, but for those with next to no part. Two that a screw axis sticks together on a face of the zone count as one.", "bands": [{"percent_of_the_conductivity": 55.0, "part_of_the_mean_Hall_coefficient_1e-10_m3_C": -1.63}, {"percent_of_the_conductivity": 28.1, "part_of_the_mean_Hall_coefficient_1e-10_m3_C": -0.452}, {"percent_of_the_conductivity": 17.0, "part_of_the_mean_Hall_coefficient_1e-10_m3_C": -2.65}]}, "magnetoresistance": {"about": "The rise of the resistivity in a field, in % and to no finer than 0.001, for equal paths. It depends only on the field times the path. A mean is over fields and currents along x, y and z. These values have no lab check.", "transverse_mean": {"r²SCAN": {"100 T nm": 1.7, "1000 T nm": 54.0}, "PBEsol": {"100 T nm": 1.8, "1000 T nm": 56.0}, "LAK": {"100 T nm": 1.7, "1000 T nm": 53.0}, "HSE06": {"100 T nm": 1.6, "1000 T nm": 47.0}, "r²SCAN with spin–orbit coupling": {"100 T nm": 1.9, "1000 T nm": 58.0}}, "longitudinal_mean": {"r²SCAN": {"100 T nm": 0.69, "1000 T nm": 12.0}, "PBEsol": {"100 T nm": 0.7, "1000 T nm": 12.0}, "LAK": {"100 T nm": 0.72, "1000 T nm": 12.0}, "HSE06": {"100 T nm": 0.68, "1000 T nm": 11.0}, "r²SCAN with spin–orbit coupling": {"100 T nm": 0.59, "1000 T nm": 9.9}}, "in_r²SCAN_at_100_T_nm": {"field along x": {"current along x": 0.7, "current along y": 0.35, "current along z": 3.6}, "field along y": {"current along x": 1.1, "current along y": 0.17, "current along z": 1.6}, "field along z": {"current along x": 3.0, "current along y": 0.71, "current along z": 1.2}}}, "Fermi_surface": {"r²SCAN": {"rho_lambda_1e-16_ohm_m2": {"along a": 23.0, "along b": 7.94, "along c": 34.7, "mean": 15.1}, "mean_speed_1e5_m_s": 3.35, "ballistic_conductance_1e15_S_m2": {"(001)": 0.285, "(100)": 0.363, "(010)": 0.74, "(110)": 0.722, "(101)": 0.324, "(011)": 0.678, "(111)": 0.665}}, "PBEsol": {"rho_lambda_1e-16_ohm_m2": {"along a": 22.6, "along b": 7.85, "along c": 35.0, "mean": 15.0}, "mean_speed_1e5_m_s": 3.19, "ballistic_conductance_1e15_S_m2": {"(001)": 0.285, "(100)": 0.37, "(010)": 0.75, "(110)": 0.731, "(101)": 0.327, "(011)": 0.686, "(111)": 0.672}}, "LAK": {"rho_lambda_1e-16_ohm_m2": {"along a": 23.3, "along b": 7.92, "along c": 34.8, "mean": 15.2}, "mean_speed_1e5_m_s": 3.37, "ballistic_conductance_1e15_S_m2": {"(001)": 0.285, "(100)": 0.358, "(010)": 0.738, "(110)": 0.721, "(101)": 0.321, "(011)": 0.677, "(111)": 0.666}}, "HSE06": {"rho_lambda_1e-16_ohm_m2": {"along a": 27.9, "along b": 7.73, "along c": 42.3, "mean": 15.9}, "mean_speed_1e5_m_s": 4.11, "ballistic_conductance_1e15_S_m2": {"(001)": 0.247, "(100)": 0.308, "(010)": 0.734, "(110)": 0.716, "(101)": 0.278, "(011)": 0.671, "(111)": 0.658}}, "r²SCAN with spin–orbit coupling": {"rho_lambda_1e-16_ohm_m2": {"along a": 24.7, "along b": 7.9, "along c": 35.5, "mean": 15.4}, "mean_speed_1e5_m_s": 3.29, "ballistic_conductance_1e15_S_m2": {"(001)": 0.278, "(100)": 0.342, "(010)": 0.737, "(110)": 0.719, "(101)": 0.313, "(011)": 0.675, "(111)": 0.662}}}, "at_0_K": {"Hall_coefficient_1e-10_m3_C": {"r²SCAN": {"equal_mean_free_paths": {"field along a": -1.03, "field along b": -13.4, "field along c": -3.7, "mean": -6.05}, "equal_relaxation_times": {"field along a": 1.17, "field along b": -10.2, "field along c": -2.74, "mean": -3.93}}}, "largest_change_of_a_component_with_finer_meshes_and_sheets_in_r²SCAN": {"equal_mean_free_paths": {"1e-10_m3_C": 0.049, "percent_of_the_largest_component": 0.4}, "equal_relaxation_times": {"1e-10_m3_C": 0.031, "percent_of_the_largest_component": 0.3}}}, "copper_calculated_likewise": {"Hall_coefficient_at_295_K_1e-10_m3_C": {"with_the_phonons'_scattering": {"r²SCAN": -0.399, "PBEsol": -0.389, "RPBE": -0.477}, "equal_mean_free_paths": {"r²SCAN": -0.357, "PBEsol": -0.358, "LAK": -0.35, "HSE06": -0.375}, "equal_relaxation_times": {"r²SCAN": -0.452, "PBEsol": -0.453, "LAK": -0.444, "HSE06": -0.472}}, "transverse_magnetoresistance_at_100_T_nm_percent": {"r²SCAN": 0.027, "PBEsol": 0.027, "LAK": 0.027, "HSE06": 0.028}}, "structure_in_r²SCAN": {"conventional_cell": {"lengths_A": [10.909, 3.1485, 6.371], "angles_deg": [90.0, 90.0, 90.0]}, "primitive_vectors_A": [[10.909, 0.0, 0.0], [0.0, 3.1485, 0.0], [0.0, 0.0, 6.371]], "fractional_sites": [["Nb", 0.25, 0.0, 0.1435], ["Nb", 0.75, 0.0, 0.8565], ["Nb", 0.0439, 0.0, 0.7771], ["Nb", 0.4561, 0.0, 0.7771], ["Nb", 0.9561, 0.0, 0.2229], ["Nb", 0.5439, 0.0, 0.2229], ["Ru", 0.25, 0.5, 0.7967], ["Ru", 0.75, 0.5, 0.2033], ["Ru", 0.1254, 0.5, 0.4273], ["Ru", 0.3746, 0.5, 0.4273], ["Ru", 0.8746, 0.5, 0.5727], ["Ru", 0.6254, 0.5, 0.5727], ["B", 0.25, 0.0, 0.5489], ["B", 0.75, 0.0, 0.4511], ["B", 0.0827, 0.5, 0.0493], ["B", 0.4173, 0.5, 0.0493], ["B", 0.9173, 0.5, 0.9507], ["B", 0.5827, 0.5, 0.9507]]}, "notes_on_the_results": {"doubts": ["In HSE06 the program warned of a possible lower state, with a gap or unpaired spins, though true metals can get that warning too. None was searched for.", "For a field along at least one axis, the Hall coefficient's sign depends on the scattering.", "In r²SCAN its ρλ differs 4.4-fold between directions, so a polycrystal's Hall coefficient can lie far from this mean."]}, "run_times": ["r²SCAN relaxation of the crystal, with a search for lower electronic states, in our DFT code (18 atoms): 1,698 s on 32 vCPUs (Intel Xeon).", "r²SCAN Fermi sheets at 295 K, with their orbits in a magnetic field, in our DFT code (18 atoms): 285 s on 16 vCPUs (AMD EPYC).", "r²SCAN Fermi sheets at 0 K, with their orbits in a magnetic field, in our DFT code, 2 runs (18 atoms): 24 to 116 s each on 16 vCPUs (AMD EPYC 9R45, Intel Xeon).", "PBEsol Fermi sheets at 295 K, with their orbits in a magnetic field, in our DFT code (18 atoms): 508 s on 16 vCPUs (Intel Xeon).", "LAK Fermi sheets at 295 K, with their orbits in a magnetic field, in our DFT code (18 atoms): 245 s on 16 vCPUs (AMD EPYC).", "HSE06 Fermi sheets at 295 K, with their orbits in a magnetic field, in our DFT code (18 atoms): 169 s on 16 vCPUs (AMD EPYC).", "r²SCAN with spin–orbit coupling Fermi sheets at 295 K, with their orbits in a magnetic field, in our DFT code, in which at least one calculation stopped for want of memory: 1,236 s on 16 vCPUs (Intel Xeon).", "r²SCAN with spin–orbit coupling Fermi sheets at 295 K, with their orbits in a magnetic field, in our DFT code (18 atoms): 86 s on 16 vCPUs (AMD EPYC 9R45).", "r²SCAN with spin–orbit coupling Fermi sheets at 295 K, for the sum over their triangles, in our DFT code (18 atoms): 172 s on 16 vCPUs (AMD EPYC)."]}